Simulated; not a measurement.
{"formula": "Ba3Mg2Sn9", "space_group": "Immm", "property": "Bader charges", "method": {"name": "r²SCAN, with Bader's analysis of the density", "program": "our DFT code", "known_error": "In our tests on over 100 crystals, our DFT code's and VASP's mean charges of an element differed by 0.01 e in the median, and by about 0.3 e at most, in perchlorates, where our DFT code's match a calculation with all the electrons."}, "notes": ["Sites are numbered by element in the order of the structure's list, and are given only where an element's atoms differ by 0.05 e or more.", "A Bader charge is not an oxidation state: in a salt it's usually smaller, and in an alloy it also counts how the atoms share the space.", "Our own script averages the atoms' charges, and gives any maximum of the density on a bond between two like atoms of a non-metal or metalloid to those atoms.", "Electrons between the atoms, as in an electride, count as an atom's unless the density has a maximum there.", "The values leave out spin–orbit coupling.", "The remaining notes are on the crystal's structure and ground state.", "r²SCAN puts grey tin, the reference for Sn, about 0.1 eV per atom too far below white tin, the metal (against the real difference in Mehl et al., arXiv:2010.07168). So a metal's formation energy can be about 0.1 eV too high for each Sn atom, as our fit to measured intermetallics also finds, with a wide scatter. That changes its energy above the hull only where elemental Sn is a competing phase."], "caution": "The crystal's structure or ground state is in some doubt; see the notes after the results.", "values": {"mean_charges_e": {"Ba": 1.24, "Mg": 1.46, "Sn": -0.74}, "charges_of_unlike_sites_e": {"Ba1": 1.28, "Ba2": 1.22, "Sn1": -1.39, "Sn2": -0.52, "Sn3": -0.79}, "mean_basin_volumes_Å3": {"Ba": 29.6, "Mg": 8.8, "Sn": 37.1}}, "structure": {"cell": {"a": 4.634, "b": 12.085, "c": 15.717}, "sites": [["Ba", "2a", 0, 0, 0], ["Ba", "4i", 0, 0, 0.2765], ["Mg", "4h", 0, 0.1588, 0.5], ["Sn", "2d", 0.5, 0, 0.5], ["Sn", "8l", 0, 0.3073, 0.1545], ["Sn", "8l", 0, 0.3389, 0.3659]], "relaxed_in": "r²SCAN", "starting_structure": "a calculated one from the Alexandria database"}, "ground_state": {"method": "r²SCAN", "program": "our DFT code", "energy_above_hull_meV_per_atom": 103, "magnetic_order": "none"}, "notes_on_the_results": {"notes": ["The remaining notes are on the crystal's structure and ground state.", "The crystal's relaxation moved far from the starting structure."]}, "run_times": {"this_property": ["Our DFT code, r²SCAN single point with Bader charges (14 atoms, 192 k-points): 26 s on 16 vCPUs (Intel Xeon)."]}}